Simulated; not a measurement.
{"formula": "HfTcPtAl", "space_group": "F-43m", "property": "orbital make-up of the electronic states", "method": {"name": "r²SCAN, with Löwdin's projections of the states", "program": "our DFT code", "known_error": "In our tests on 61 crystals, our DFT code and VASP agreed within 0.05 eV on a centre and 1 point on a share nine times in ten, but another choice of orbitals often changes a share by 10 to 60% of itself, and typically moves a centre by 0.1 eV, or by 0.3 for an early metal's d and 0.7 for a metal's p."}, "notes": ["Our DFT code projects the states on free atoms' orbitals, made orthogonal by Löwdin's method, and our own script averages over energy, so counts and shares are approximate.", "A shell's centre is the mean energy of the middle 80% of its filled states, over all its element's atoms, and its marks are the means around their 10% and 90% points. Its count includes its share of the bonds, so a formally empty shell has one too.", "Energies are from the valence-band top, and states are counted down to −12 eV, or −17 for Hf 5d and Al 3p. A shell may have gaps between its marks, so its centre is a mean and needn't be a level. Weight in a distant band can pull a mark far out, and the centre too.", "The shares of the highest filled and the lowest empty state are means over any states that are degenerate with them. Those within 0.3 eV can differ, since a flatter band nearby can outweigh that state.", "The rest of the states lies in shells that aren't named, such as most elements' outer s, or in no orbital, as between the atoms. Most metals' empty p shells aren't projected on, so their neighbours' counts and shares take in part of that weight.", "The remaining notes are on the crystal's structure and ground state.", "The ground state's two gaps alone don't show whether spin–orbit coupling has inverted the bands.", "In an intermetallic compound, boride, carbide or silicide of a transition metal, the gap in r²SCAN can be too wide as well as too narrow."], "values": {"filled_shells": {"Hf 5d": {"electrons_per_atom": 3.0, "centre_eV": -3.43, "lower_mark_eV": -6.5, "upper_mark_eV": -1.0}, "Tc 4d": {"electrons_per_atom": 6.5, "centre_eV": -2.01, "lower_mark_eV": -4.9, "upper_mark_eV": -1.0}, "Pt 5d": {"electrons_per_atom": 8.8, "centre_eV": -4.79, "lower_mark_eV": -6.0, "upper_mark_eV": -2.8}, "Al 3p": {"electrons_per_atom": 2.3, "centre_eV": -3.98, "lower_mark_eV": -6.7, "upper_mark_eV": -1.4}}, "shares_within_0.3_eV_of_the_valence_band_top_percent": {"Hf 5d": 45, "Tc 4d": 29, "Pt 5d": 11, "Al 3p": 4, "the rest": 11}, "shares_within_0.3_eV_of_the_conduction_band_bottom_percent": {"Tc 4d": 39, "Pt 5d": 27, "Hf 5d": 22, "Al 3p": 6, "the rest": 6}, "shares_of_the_highest_filled_state_percent": {"Hf 5d": 52, "Tc 4d": 24, "Pt 5d": 10, "Al 3p": 1, "the rest": 13}, "shares_of_the_lowest_empty_state_percent": {"Tc 4d": 55, "Pt 5d": 32, "Hf 5d": 12, "the rest": 1}}, "structure": {"cell": {"a": 6.316}, "sites": [["Hf", "4a", 0, 0, 0], ["Tc", "4c", 0.25, 0.25, 0.25], ["Pt", "4d", 0.75, 0.75, 0.75], ["Al", "4b", 0.5, 0.5, 0.5]], "relaxed_in": "r²SCAN", "starting_structure": "a calculated one from the Alexandria database"}, "ground_state": {"method": "r²SCAN", "program": "our DFT code", "energy_above_hull_meV_per_atom": 21, "magnetic_order": "none"}, "notes_on_the_results": {"notes": ["These states are calculated without spin–orbit coupling, which would split Hf 5d and Pt 5d, and could mix or swap the make-up of the band edges."]}, "run_times": {"this_property": ["Our DFT code, r²SCAN single point with density of states (4 atoms, 8×8×8 k-mesh, 15×15×15 k-mesh for the density of states): 25 s on 4 vCPUs (Intel Xeon)."]}}